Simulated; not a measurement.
{"formula": "BaAgAu2", "space_group": "R-3m", "property": "orbital make-up of the electronic states", "method": {"name": "r²SCAN, with Löwdin's projections of the states", "program": "our DFT code", "known_error": "In our tests on 61 crystals, our DFT code and VASP agreed within 0.05 eV on a centre and 1 point on a share nine times in ten, but another choice of orbitals often changes a share by 10 to 60% of itself, and typically moves a centre by 0.1 eV, or by 0.3 for an early metal's d and 0.7 for a metal's p."}, "notes": ["Our DFT code projects the states on free atoms' orbitals, made orthogonal by Löwdin's method, and our own script averages over energy, so counts and shares are approximate.", "A shell's centre is the mean energy of the middle 80% of its filled states, over all its element's atoms, and its marks are the means around their 10% and 90% points. Its count includes its share of the bonds, so a formally empty shell has one too.", "Energies are from the Fermi level, and states are counted down to −12 eV, or −17 for Ba 5p. A shell may have gaps between its marks, so its centre is a mean and needn't be a level. Weight in a distant band can pull a mark far out, and the centre too.", "Densities of states are of both spins, and are converged to about 5%, except beside narrow peaks and in dips. Those at the Fermi level are averaged over about 0.1 eV, so beside a steep edge they take in its tail.", "The empty d shell of Ba is projected on for the shares, and not for the counts.", "The d shell of Ba is wide enough to take in part of the neighbours' states, so its weight at the Fermi level can be too high.", "These states are calculated without spin–orbit coupling, which would split Au 5d and Ba 5p."], "caution": "Some of these results are doubtful; see the notes after them.", "values": {"filled_shells": {"Ba 5p": {"electrons_per_atom": 6.0, "centre_eV": -13.79, "lower_mark_eV": -13.9, "upper_mark_eV": -13.7}, "Ag 4d": {"electrons_per_atom": 9.9, "centre_eV": -4.53, "lower_mark_eV": -5.9, "upper_mark_eV": -3.1}, "Au 5d": {"electrons_per_atom": 9.8, "centre_eV": -4.19, "lower_mark_eV": -5.6, "upper_mark_eV": -3.0}}, "states_at_the_fermi_level_per_eV_per_atom": 0.22, "mean_states_per_eV_per_atom_in_ranges_from_the_fermi_level": {"−1.5 to 0 eV": 0.33, "−0.3 to 0 eV": 0.25, "0 to 0.3 eV": 0.22, "0 to 1.5 eV": 0.44}, "shares_at_the_fermi_level_percent": {"Ba 5d": 38, "Au 5d": 9, "Ag 4d": 3, "the rest": 50}, "states_at_the_fermi_level_per_eV_per_atom_of_its_element": {"Ba 5d": 0.33, "Ag 4d": 0.025, "Au 5d": 0.04}}, "structure": {"cell": {"a": 4.746, "c": 16.275}, "sites": [["Ba", "3a", 0, 0, 0], ["Ag", "3b", 0, 0, 0.5], ["Au", "6c", 0, 0, 0.206]], "relaxed_in": "r²SCAN", "starting_structure": "a calculated one from the Alexandria database"}, "ground_state": {"method": "r²SCAN", "program": "our DFT code", "energy_above_hull_meV_per_atom": 62, "magnetic_order": "none"}, "notes_on_the_results": {"notes": ["Within 1.5 eV of the Fermi level the density of states, per eV and atom and averaged over about 0.1 eV, is highest (0.87) at the upper end of that range. Within 1.5 eV of the Fermi level it is lowest (0.21) at +0.05 eV.", "The rest of the states lies in shells that aren't named, such as most elements' outer s, or in no orbital, as between the atoms. At the Fermi level it is so large that the named shells are a poor description. Most metals' empty p shells aren't projected on, so their neighbours' counts and shares take in part of that weight."]}, "run_times": {"this_property": ["Our DFT code, r²SCAN single point with density of states, 2 runs (4 atoms, 9×9×9 k-mesh, 17×17×17 k-mesh for the density of states): 13 s each on 16 vCPUs (AMD EPYC).", "Of these, the runs added for the analysis of the shells (methods run: r²SCAN) used 3.5 vCPU-minutes.", "Of these, the runs added for the analysis of the Fermi level (methods run: r²SCAN) used 3.5 vCPU-minutes.", "A calculation may also rest on runs that weren't added for it."]}}